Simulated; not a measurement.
{"material": "Nb(110) on TiSi₂(010) (C49 structure)", "family": "metal films on ceramics with which they would react", "design": {"metal": "Nb(110)", "substrate": "C49-TiSi2(010)"}, "interface": "Nb(110) on TiSi₂(010) (C49 structure)", "metal_structure": "bcc", "model": "A clean film on a clean face, at 0 K. It is strained to a common cell with at least six of its atoms to a layer, and never to a smaller one or a multiple of that, even where the two lattices match, so it usually meets the face at many different sites. The work of adhesion is the work to part them, or twice the metal's surface energy if that is less. The contact angle follows from it by the Young–Dupré equation.", "method": "r²SCAN+rVV10 with PAW at 450 eV, in the DFT code. The learned potential PET-MAD searched for the face's reconstruction and the film's placing, and DFT relaxed the lowest that it found, with the ceramic's lower half held and the film's outer layers rigid. There is no dipole correction. Each material's crystal and surface energy, and an insulator's band edges, were calculated once beforehand, and aren't among this design's timed runs.", "check_against_measurements": {"summary": "This method failed its check. On 45 pairs that would react, changes in the work of adhesion were 1.3 J/m² from those of liquid drops, mostly read at second hand, where 0.45 was allowed and predicting none gives 0.94. Under half of the large changes had the right sign. The drops' works were divided by 0.78, for temperature. A real drop lies on the products of its reaction, while this film lies on the unreacted crystal. The angle was not scored, and the height and any barrier are unchecked.", "properties": {}}, "work_of_adhesion_J_per_m2": 4.02, "work_to_part_J_per_m2": 4.02, "work_to_part_before_sides_relax_J_per_m2": 4.4, "work_to_part_by_PET_MAD_J_per_m2": 3.54, "given_back_as_sides_relax_J_per_m2": {"film": 0.17, "ceramic": 0.22}, "contact_angle_degrees": 52, "metal_surface_energy_J_per_m2": 2.48, "ceramic_surface_energy_mean_of_both_faces_J_per_m2": 2.02, "first_layer_above_highest_ceramic_atom_angstrom": 1.93, "first_layer_to_nearest_ceramic_atom": {"Nb–Si": {"least_angstrom": 2.49, "mean_angstrom": 2.58, "film_atoms": 10, "film_atoms_near_the_least": 10, "near_means_within_angstrom": 0.35}, "Nb–Ti": {"least_angstrom": 2.89, "mean_angstrom": 3.11, "film_atoms": 10, "film_atoms_near_the_least": 7, "near_means_within_angstrom": 0.35}}, "in_the_top_angstrom_of_a_cell_of_the_bare_face": "1 Si and 1 Ti", "area_angstrom2": 75.3, "film_principal_strains": [0.0165, -0.0358], "angle_as_laid_between_film_shortest_in_plane_bond_and_face_shortest_repeat_degrees": 7.2, "k_mesh": [4, 3, 1], "crystals": ["TiSi₂ is indexed in Cmcm, with a = 3.521 Å, b = 13.469 Å, c = 3.562 Å, as DFT relaxed it. It started from the Materials Project's entry mp-1077503, which PET-MAD relaxed first."], "structure_relaxed_by_PET_MAD": {"cell_angstrom": [[7.043, 3.562, 0.0], [-7.043, 7.125, 0.0], [0.0, 0.0, 32.114]], "elements": ["Si", "Si", "Si", "Si", "Si", "Si", "Ti", "Ti", "Ti", "Ti", "Ti", "Ti", "Si", "Si", "Si", "Si", "Si", "Si", "Si", "Si", "Si", "Si", "Si", "Si", "Ti", "Ti", "Ti", "Ti", "Ti", "Ti", "Si", "Si", "Si", "Si", "Si", "Si", "Si", "Si", "Si", "Si", "Si", "Si", "Ti", "Ti", "Ti", "Ti", "Ti", "Ti", "Si", "Si", "Si", "Si", "Si", "Si", "Si", "Si", "Si", "Si", "Si", "Si", "Ti", "Ti", "Ti", "Ti", "Ti", "Ti", "Si", "Si", "Si", "Si", "Si", "Si", "Nb", "Nb", "Nb", "Nb", "Nb", "Nb", "Nb", "Nb", "Nb", "Nb", "Nb", "Nb", "Nb", "Nb", "Nb", "Nb", "Nb", "Nb", "Nb", "Nb", "Nb", "Nb", "Nb", "Nb", "Nb", "Nb", "Nb", "Nb", "Nb", "Nb", "Nb", "Nb", "Nb", "Nb", "Nb", "Nb", "Nb", "Nb", "Nb", "Nb"], "positions_angstrom": [[-3.527, 4.448, 5.5], [-3.527, 8.01, 5.5], [-0.005, 0.886, 5.5], [-0.005, 4.448, 5.5], [-0.005, 8.01, 5.5], [3.516, 4.448, 5.5], [-1.765, 6.23, 5.985], [-1.765, 9.792, 5.985], [1.756, 2.667, 5.985], [1.756, 6.23, 5.985], [-5.286, 6.23, 5.985], [-1.765, 2.667, 5.985], [-1.764, 4.451, 7.952], [-1.764, 8.013, 7.952], [-5.285, 8.013, 7.952], [1.758, 4.451, 7.952], [1.758, 8.013, 7.952], [5.279, 4.451, 7.952], [-3.524, 6.232, 7.958], [3.519, 2.67, 7.958], [-0.003, 2.67, 7.958], [-0.003, 6.232, 7.958], [-0.003, 9.795, 7.958], [3.519, 6.232, 7.958], [-3.522, 4.452, 9.954], [-3.522, 8.015, 9.954], [-0.001, 0.89, 9.954], [-0.001, 4.452, 9.954], [-0.001, 8.015, 9.954], [3.52, 4.452, 9.954], [-1.761, 6.234, 10.545], [5.282, 2.672, 10.545], [1.761, 2.672, 10.545], [1.761, 6.234, 10.545], [-5.282, 6.234, 10.545], [-1.761, 2.672, 10.545], [-1.77, 4.448, 12.129], [-1.752, 8.012, 12.141], [1.771, 0.893, 12.128], [1.762, 4.447, 12.13], [1.752, 8.016, 12.14], [5.282, 4.458, 12.13], [-3.52, 6.233, 12.742], [3.545, 2.672, 12.737], [0.002, 2.671, 12.752], [-0.002, 6.218, 12.74], [0.004, 9.81, 12.74], [3.5, 6.232, 12.74], [-3.561, 4.457, 14.738], [-3.481, 8.014, 14.738], [0.008, 0.9, 14.728], [-0.005, 4.447, 14.727], [0.0, 8.017, 14.707], [3.523, 4.454, 14.742], [-1.766, 6.2, 14.757], [-1.743, 9.817, 14.758], [1.794, 2.667, 14.718], [1.744, 6.219, 14.758], [-5.276, 6.272, 14.758], [-1.793, 2.68, 14.719], [-1.859, 4.371, 16.739], [-1.69, 7.974, 16.705], [-5.185, 8.093, 16.744], [1.781, 4.375, 16.734], [1.683, 8.058, 16.706], [5.263, 4.524, 16.732], [-3.521, 6.229, 17.543], [3.719, 2.63, 17.454], [-0.001, 2.671, 16.807], [-0.011, 6.162, 17.391], [0.003, 9.862, 17.393], [3.319, 6.278, 17.434], [-0.003, 8.004, 19.394], [1.522, 5.613, 19.442], [2.568, 3.032, 19.646], [-2.938, 7.76, 19.509], [-1.39, 5.3, 19.444], [-0.022, 2.646, 19.367], [-5.661, 7.135, 19.446], [-4.11, 4.68, 19.503], [4.434, 5.82, 19.63], [-1.538, 10.383, 19.446], [0.706, 9.41, 21.853], [2.122, 6.924, 21.883], [3.508, 4.435, 21.95], [-2.142, 9.072, 21.888], [-0.723, 6.587, 21.852], [0.68, 4.093, 21.88], [-4.983, 8.681, 21.917], [-3.528, 6.216, 21.89], [-2.082, 3.751, 21.912], [-0.703, 1.219, 21.877], [-0.011, 8.0, 24.284], [1.398, 5.506, 24.284], [2.806, 3.012, 24.284], [-2.828, 7.643, 24.284], [-1.419, 5.15, 24.284], [-0.011, 2.656, 24.284], [-5.645, 7.287, 24.284], [-4.236, 4.793, 24.284], [4.215, 5.862, 24.284], [-1.419, 10.493, 24.284], [0.694, 9.424, 26.614], [2.102, 6.931, 26.614], [3.511, 4.437, 26.614], [-2.124, 9.068, 26.614], [-0.715, 6.574, 26.614], [0.694, 4.081, 26.614], [-4.941, 8.712, 26.614], [-3.532, 6.218, 26.614], [-2.124, 3.725, 26.614], [-0.715, 1.231, 26.614]]}, "structure_relaxed_by_DFT": {"cell_angstrom": [[7.043, 3.562, 0.0], [-7.043, 7.125, 0.0], [0.0, 0.0, 32.114]], "elements": ["Si", "Si", "Si", "Si", "Si", "Si", "Ti", "Ti", "Ti", "Ti", "Ti", "Ti", "Si", "Si", "Si", "Si", "Si", "Si", "Si", "Si", "Si", "Si", "Si", "Si", "Ti", "Ti", "Ti", "Ti", "Ti", "Ti", "Si", "Si", "Si", "Si", "Si", "Si", "Si", "Si", "Si", "Si", "Si", "Si", "Ti", "Ti", "Ti", "Ti", "Ti", "Ti", "Si", "Si", "Si", "Si", "Si", "Si", "Si", "Si", "Si", "Si", "Si", "Si", "Ti", "Ti", "Ti", "Ti", "Ti", "Ti", "Si", "Si", "Si", "Si", "Si", "Si", "Nb", "Nb", "Nb", "Nb", "Nb", "Nb", "Nb", "Nb", "Nb", "Nb", "Nb", "Nb", "Nb", "Nb", "Nb", "Nb", "Nb", "Nb", "Nb", "Nb", "Nb", "Nb", "Nb", "Nb", "Nb", "Nb", "Nb", "Nb", "Nb", "Nb", "Nb", "Nb", "Nb", "Nb", "Nb", "Nb", "Nb", "Nb", "Nb", "Nb"], "positions_angstrom": [[-3.527, 4.448, 5.5], [-3.527, 8.01, 5.5], [-0.005, 0.886, 5.5], [-0.005, 4.448, 5.5], [-0.005, 8.01, 5.5], [3.516, 4.448, 5.5], [-1.765, 6.23, 5.985], [-1.765, 9.792, 5.985], [1.756, 2.667, 5.985], [1.756, 6.23, 5.985], [-5.286, 6.23, 5.985], [-1.765, 2.667, 5.985], [-1.764, 4.451, 7.952], [-1.764, 8.013, 7.952], [-5.285, 8.013, 7.952], [1.758, 4.451, 7.952], [1.758, 8.013, 7.952], [5.279, 4.451, 7.952], [-3.524, 6.232, 7.958], [3.519, 2.67, 7.958], [-0.003, 2.67, 7.958], [-0.003, 6.232, 7.958], [-0.003, 9.795, 7.958], [3.519, 6.232, 7.958], [-3.522, 4.452, 9.954], [-3.522, 8.015, 9.954], [-0.001, 0.89, 9.954], [-0.001, 4.452, 9.954], [-0.001, 8.015, 9.954], [3.52, 4.452, 9.954], [-1.761, 6.234, 10.545], [5.282, 2.672, 10.545], [1.761, 2.672, 10.545], [1.761, 6.234, 10.545], [-5.282, 6.234, 10.545], [-1.761, 2.672, 10.545], [-1.766, 4.45, 12.136], [-1.758, 8.014, 12.141], [1.762, 0.892, 12.135], [1.757, 4.449, 12.133], [1.754, 8.015, 12.141], [5.283, 4.454, 12.133], [-3.524, 6.232, 12.715], [3.533, 2.674, 12.716], [-0.002, 2.67, 12.728], [-0.002, 6.225, 12.711], [-0.002, 9.803, 12.712], [3.506, 6.229, 12.715], [-3.562, 4.453, 14.731], [-3.486, 8.009, 14.731], [0.01, 0.891, 14.733], [-0.014, 4.447, 14.734], [-0.004, 8.013, 14.704], [3.519, 4.451, 14.738], [-1.771, 6.205, 14.739], [-1.749, 9.805, 14.749], [1.784, 2.668, 14.716], [1.744, 6.22, 14.747], [-5.276, 6.257, 14.74], [-1.788, 2.67, 14.716], [-1.858, 4.372, 16.707], [-1.687, 7.964, 16.68], [-5.188, 8.088, 16.707], [1.782, 4.373, 16.723], [1.679, 8.057, 16.679], [5.258, 4.526, 16.722], [-3.526, 6.228, 17.514], [3.746, 2.603, 17.422], [-0.001, 2.668, 16.819], [-0.008, 6.188, 17.388], [0.001, 9.834, 17.384], [3.29, 6.298, 17.424], [-0.005, 8.01, 19.388], [1.495, 5.596, 19.433], [2.577, 3.044, 19.574], [-2.928, 7.775, 19.452], [-1.425, 5.319, 19.405], [-0.005, 2.666, 19.343], [-5.63, 7.14, 19.404], [-4.127, 4.679, 19.452], [4.454, 5.847, 19.573], [-1.505, 10.419, 19.432], [0.703, 9.419, 21.811], [2.138, 6.924, 21.843], [3.514, 4.442, 21.888], [-2.15, 9.085, 21.842], [-0.717, 6.591, 21.811], [0.698, 4.1, 21.848], [-4.976, 8.692, 21.871], [-3.529, 6.224, 21.841], [-2.082, 3.755, 21.873], [-0.716, 1.221, 21.848], [-0.008, 8.001, 24.177], [1.401, 5.507, 24.177], [2.809, 3.013, 24.177], [-2.825, 7.644, 24.177], [-1.416, 5.151, 24.177], [-0.008, 2.657, 24.177], [-5.642, 7.288, 24.177], [-4.234, 4.794, 24.177], [4.218, 5.863, 24.177], [-1.416, 10.494, 24.177], [0.696, 9.425, 26.507], [2.105, 6.932, 26.507], [3.514, 4.438, 26.507], [-2.121, 9.069, 26.507], [-0.712, 6.576, 26.507], [0.696, 4.082, 26.507], [-4.938, 8.713, 26.507], [-3.529, 6.219, 26.507], [-2.121, 3.726, 26.507], [-0.712, 1.232, 26.507]]}, "notes_on_the_results": {"warnings": ["The ceramic's top, from which the height is taken, is at its highest Si, and 0.34 Å above the bare face's. Of the atoms in its outer 1 Å, 5 of 6 Si have risen by 0.22 to 0.36 Å and 1 of 6 Si has sunk by 0.35 Å. The rest have kept their heights within 0.1 Å.", "By PET-MAD's energies of known phases, these two would react, by 0.46 eV an atom. This is their contact before any new phase has grown."]}, "run_times": ["search of a film's placings with PET-MAD (112 atoms): 41 s on 16 vCPUs (Intel Xeon).", "r²SCAN+rVV10 relaxation of a slab, 5 runs (40 to 112 atoms): 35 to 228 s each on 16 vCPUs (AMD EPYC)."]}